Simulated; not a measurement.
{"material": "amorphous Y₂Zr₂O₇ on GaN", "family": "amorphous insulators on GaN and silicon carbide", "design": {"channel": "GaN", "host": "Y", "guest": "Zr", "share": 0.5, "nitrogen": 0}, "what": "band alignment of amorphous Y₂Zr₂O₇ on GaN(0001)", "method": "The line-up is the mean of 10 stacks in r²SCAN, and the insulator's edges are the median of 6 vibrating cells in dielectric-dependent PBE0. All were quenched with the learned potential PET-MAD. The channel's edges are HSE06's, with spin–orbit coupling. The code is our DFT code, but for the channel's lattice and spin–orbit shift and the permittivity, which are VASP's. The interfaces are abrupt, with no interlayer. A stack has a gap if r²SCAN gives it over 0.3 eV at its one k-point. The others are averaged in, and the barriers are unsound if they are the majority. The optical permittivity is from r²SCAN in VASP.", "check_against_measurements": {"summary": "Barriers for holes were compared with 18 photoemission values from three groups, mostly of simple oxides on GaN. A change of insulator within one group's values was 0.63 eV off, against 1.03 eV for predicting no change, but among the metal oxides alone it was hardly better than predicting no change. Barriers for electrons failed the same check (1.6 eV off, no better than no change), and oxynitrides, the interface's own dipole and the other properties are unchecked.", "properties": {"barrier for holes": {"bar": "missed, with an error in a change of 0.63 eV, where 0.5 was allowed and predicting no change gives 1.03", "least_change_taken_as_resolved": "0.65 eV"}}, "failed": {"barrier for electrons": "an error in a change of 1.63 eV, against a bar of 0.50 and 1.60 for predicting no change"}}, "known_limit": "Against 12 measured cases on GaN and SiC, ten of this method's conduction edges were within about 0.8 eV, as often high as low. MgO's was about 3 eV too low, and that of an oxide of Al and Ti 1.5 eV too high. So a change in the barrier for electrons between insulators was no better than predicting none.", "caveats": ["By our own rule, a cell is partly crystallised if its cations' strongest Bragg peak is over half a perfect crystal's. Glassy ones have 0.15 to 0.4 of it, and some lie between.", "The hybrid's gaps of these glasses can miss those of real films by about 2 eV either way. Silica's is 9.9 eV against a measured 8.9 (Afanas'ev and Stesmans, 2000), and MgO's barriers on GaN are 2.3 eV for holes and 0.1 for electrons, against a measured 1.2 and 2.8 (Supardan and colleagues, 2019)."], "against_photoemission": "This very pair wasn't compared. In the check's ZrO₂ on GaN, the insulator's conduction edge over the channel's valence edge is 0.32 eV below one group's measured value, and the barrier for holes is 0.75 eV above one group's measured value. This design may miss by another amount.", "percent_of_stacks_with_a_gap": 100.0, "channel_gap_ev": 3.154, "values": {"electron_barrier_ev": 1.394, "hole_barrier_ev": 1.178, "insulator_gap_ev": 5.725, "density_g_cm3": 5.109, "optical_permittivity": 4.062}, "standard_errors_of_sampling": {"electron_barrier_ev": 0.124, "hole_barrier_ev": 0.101, "insulator_gap_ev": 0.105, "density_g_cm3": 0.079, "optical_permittivity": 0.071}, "partly_crystallised_but_counted_with_the_rest": {"stacks": "4 of 10", "cells_of_the_glass": "0 of 6"}, "definitions": "The barrier for holes is the channel's valence edge less the insulator's, and that for electrons is the insulator's conduction edge less the channel's. By our own rule, the glass's valence edge passes over one filled level for every 20 anions, which in oxides usually puts it 0.2 to 0.7 eV under the highest, and with nitrogen can put it further. Its conduction edge passes over up to as many empty levels that are spread over fewer than ten atoms.", "run_times": ["r²SCAN and HSE06 on the channel's crystal in our DFT code (4 atoms): 11 s on 16 vCPUs (Intel Xeon).", "melt, quench and vibrations of the glass with PET-MAD, 6 runs (99 atoms): 1,968 to 2,516 s each on 4 vCPUs (AMD EPYC).", "r²SCAN relaxation of the glass in our DFT code, 6 runs (99 atoms): 97 to 996 s each on 16 vCPUs (AMD EPYC, Intel Xeon).", "levels of the glass in our DFT code, once with HSE06 and twice with dielectric-dependent PBE0, 6 runs (99 atoms): 216 to 471 s each on 16 vCPUs (AMD EPYC, Intel Xeon).", "melt and quench of the insulator on the channel with PET-MAD, 10 runs (276 atoms): 703 to 1,451 s each on 16 vCPUs (AMD EPYC, Intel Xeon).", "r²SCAN relaxation of the stack in our DFT code, 10 runs (366 atoms): 342 to 934 s each on 16 vCPUs (AMD EPYC, Intel Xeon)."]}